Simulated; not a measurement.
{"formula": "BaO", "space_group": "P6_3/mmc", "property": "Seebeck coefficient against doping and temperature", "of": {"carriers": "electrons"}, "method": {"name": "Boltzmann equation at a constant relaxation time, on r²SCAN's bands with spin–orbit coupling", "program": "The DFT code and BoltzTraP2 26.3.1"}, "notes": ["BoltzTraP2 interpolated the bands from 164 k-points that symmetry leaves distinct, and misses further points near the edges by about 1 meV.", "Each mass is that of one parabolic band with as many electrons and the same conductivity or Seebeck coefficient.", "The values without an axis are for grains of all orientations side by side.", "While one sign of carrier conducts, the coefficient depends on how the relaxation time changes with energy, and not on its length. The second set of values has scattering in proportion to the density of states, which in doped crystals missed measurements by more, nearly always falling short, and sometimes had the wrong sign.", "The highest power factor is sought among the dopings of 10¹⁷ to 10²¹ per cm³ that give the coefficient the carriers' own sign, and leave the Fermi level within 0.5 eV of the gap.", "Doping only moves the Fermi level in the static crystal's bands, which is crude at 10²¹ per cm³. Phonon drag and polarons are left out, and whether the crystal can be so doped or so heated isn't calculated.", "The remaining notes are on the crystal's structure and ground state.", "A real form can lie above another if it is made at high pressure or temperature. DFT can also misrank two forms, as r²SCAN puts rutile above anatase, and hcp Co above bcc.", "The gap in r²SCAN is typically 20 to 30% too narrow, by our tests."], "caution": "Some of these results are doubtful; see the notes after them.", "values": {"net_doping_per_cm3": [1e+18, 1e+19, 1e+20, 1e+21], "seebeck_coefficient_microvolt_per_K": {"300 K": [-524, -328, -147, -42], "600 K": [-617, -419, -228, -82], "900 K": [-674, -476, -282, -118]}, "seebeck_coefficient_with_scattering_by_density_of_states_microvolt_per_K": {"300 K": [-474, -279, -107, -17], "600 K": [-563, -365, -177, -38], "900 K": [-614, -416, -223, -61]}, "seebeck_coefficient_by_axis_microvolt_per_K": {"a": {"300 K": [-524, -328, -147, -42], "600 K": [-617, -419, -228, -81], "900 K": [-673, -475, -281, -116]}, "c": {"300 K": [-525, -328, -147, -42], "600 K": [-617, -420, -229, -84], "900 K": [-676, -478, -284, -122]}}, "conductivity_over_relaxation_time_1e18_per_ohm_m_s": {"300 K": [0.048, 0.48, 4.8, 41], "600 K": [0.046, 0.46, 4.5, 40], "900 K": [0.044, 0.44, 4.3, 38]}, "conductivity_over_relaxation_time_by_axis_1e18_per_ohm_m_s": {"a": {"300 K": [0.045, 0.44, 4.4, 38], "600 K": [0.042, 0.42, 4.2, 37], "900 K": [0.04, 0.4, 3.9, 35]}, "c": {"300 K": [0.056, 0.56, 5.5, 48], "600 K": [0.054, 0.54, 5.3, 47], "900 K": [0.051, 0.51, 5.0, 45]}}, "fermi_level_above_the_conduction_band_bottom_eV": {"300 K": [-0.09, -0.03, 0.05, 0.26], "600 K": [-0.24, -0.12, 0.01, 0.24], "900 K": [-0.41, -0.23, -0.04, 0.22]}, "conductivity_mass_in_electron_masses": {"300 K": [0.58, 0.58, 0.59, 0.68], "600 K": [0.61, 0.61, 0.62, 0.7], "900 K": [0.65, 0.65, 0.66, 0.73]}, "seebeck_mass_in_electron_masses": {"300 K": [1.3, 1.3, 1.3, 1.4], "600 K": [1.3, 1.3, 1.3, 1.4], "900 K": [1.4, 1.4, 1.4, 1.5]}, "highest_power_factor_over_relaxation_time_1e10_W_per_m_K2_s": {"300 K": 10, "600 K": 29, "900 K": 54}, "doping_at_that_power_factor_per_cm3": {"300 K": 1e+20, "600 K": 4e+20, "900 K": 8e+20}, "seebeck_coefficient_at_that_power_factor_microvolt_per_K": {"300 K": -134, "600 K": -130, "900 K": -129}, "gap_of_these_bands_eV": 2.9}, "structure": {"cell": {"a": 3.787, "c": 6.616}, "sites": [["Ba", "2c", "1/3", "2/3", 0.25], ["O", "2a", 0, 0, 0]], "relaxed_in": "r²SCAN", "starting_structure": "a calculated one from the Materials Project"}, "ground_state": {"method": "r²SCAN", "program": "dft", "energy_above_hull_meV_per_atom": 15, "magnetic_order": "none"}, "notes_on_the_results": {"notes": ["The bands have a gap of 2.90 eV, against a gap of 2.90 eV without spin–orbit coupling.", "Within 0.3 eV of their bottom, the conduction bands have minima at M (3 valleys). Valleys with a barrier of under 15 meV between them count as one.", "The remaining notes are on the crystal's structure and ground state.", "The crystal lies 15 meV per atom above another structure of this formula, a measured one (COD 9008599) in space group Fm-3m."], "on_the_method": {"known_error": "In our only tests with gaps over 1 eV in r²SCAN, on three oxides and TiCoSb, whose gaps reach 2.2 eV, it fell short of all 14 measured coefficients, typically by a third."}}, "run_times": {"this_property": ["r²SCAN+SOC single point with band energies, 2 runs (4 atoms, 144 k-points): 7 s (bands at 3 k-points) and 12 s (bands at 56 k-points) on 4 vCPUs (AMD EPYC).", "r²SCAN+SOC single point with band energies (4 atoms, 144 k-points, bands at 137 k-points): 7 s on 16 vCPUs (AMD EPYC).", "BoltzTraP2, band interpolation and Boltzmann transport (4 atoms, 8 bands, 164 irreducible k-points): 7 s on 4 vCPUs (AMD EPYC).", "BoltzTraP2, band interpolation and search for valleys (4 atoms, 8 bands, 164 irreducible k-points): 3 s on 4 vCPUs (AMD EPYC).", "Together these used 3.8 vCPU-minutes."]}}